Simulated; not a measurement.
{"material": "amorphous Ge₄₉Sb₉S₂₁Te₂₁", "family": "selector and phase-change alloys", "design": {"base": "Ge", "second": "Sb", "second_percent": 9, "third": "S", "third_percent": 21, "fourth": "Te", "fourth_percent": 21}, "nominal_atomic_percent": {"Ge": 49.0, "S": 21.0, "Sb": 9.0, "Te": 21.0}, "method": "One cell of this glass, which learned potentials quenched from the melt and DFT then relaxed. One cell's values scatter about the glass's. The melts were cooled under a load, which was chosen to bring six trial glasses near their measured densities. So fast a quench leaves more disorder than a real glass has, and the composition may really crystallise or unmix. VASP then calculated the cells in r²SCAN+rVV10 at one k-point, without spin. A cell counts as relaxed if no force is over 0.15 eV/Å. A learned potential proposes how the ions follow a strain or a field, and directions in which it slides are pinned. That can leave one cell's modulus a fifth too high. The moduli are Voigt's averages, an upper bound. Neighbours are counted within 0.4 Å of the sum of their covalent radii but not across four-membered rings, and their means are over the atoms. The mean bond length averages each kind of bond's median. The formation energy is from the elements' crystals and molecules, whose runs had their own cutoff and k-meshes, with no correction. The electrons' responses are plain r²SCAN's. The spectrum is of independent electrons on a finer mesh, with the empty bands raised by HSE06's shift. Tauc's line is fitted where α is 100,000 to 400,000 per cm. The index is at 1550 nm, from that spectrum alone. The index leaves out the defects' absorption, below the Tauc gap or under 0.25 eV in r²SCAN. A nearly gapless cell's index can be a fifth from the others'.", "check_against_measurements": {"summary": "Against measurements on chalcogenide films and glasses, this method's mean error, and its root-mean-square error in a change, were: density 3% low and 4% (32 cases, and 1 with no value); Young's modulus 14% low and 20% (32 cases); index 7% high and 11% (18 cases); dielectric constant κ 4% high and 24% (8 cases, and 2 with no value); Tauc gap 22% low and 29% (27 cases). Over amorphous materials of all sorts, they were 1% high and 2% for 50 bond lengths, and 1% high and 13% for 53 coordination numbers. Between like materials the Tauc gap did no better than predicting no change. There were too few cases to judge dielectric constant κ. No formation energy or thermal conductivity was compared.", "properties": {"density": {"bar": "met", "least_change_taken_as_resolved": "10%"}, "Young's modulus": {"bar": "missed, with an error in a change of 20%, against a bar of 13% and 44% for predicting no change", "least_change_taken_as_resolved": "22%"}, "refractive index": {"bar": "missed, with an error in a change of 11%, against a bar of 3.5% and 22% for predicting no change", "least_change_taken_as_resolved": "13%"}, "mean bond length": {"bar": "missed, with an error in a change of 2.7% among films, against a bar of 2% and 22% for predicting no change", "least_change_taken_as_resolved": "4%"}, "mean coordination number": {"bar": "missed, with an error in a change of 13% (15% among films), against a bar of 10% and 69% for predicting no change", "least_change_taken_as_resolved": "17%"}}, "failed": {"Tauc gap, between like materials": "an error in a change of 29%, against a bar of 9% and 24% for predicting no change"}}, "atoms_in_the_cell": {"Ge": 48, "S": 21, "Sb": 8, "Te": 21}, "density_g_per_cm3": 4.947, "youngs_modulus_gpa": 41.442, "mean_coordination": 3.041, "mean_bond_length_angstrom": 2.544, "formation_energy_ev_per_atom": -0.021, "refractive_index": 4.399, "tauc_gap_ev": 0.373, "bulk_modulus_gpa": 28.461, "shear_modulus_gpa": 16.48, "hse06_gap_between_levels_at_gamma_ev": 0.536, "failures": ["It gave no response to a field. Its gap in r²SCAN is under 0.25 eV, which is too narrow for a finite field."], "structure_from_the_learned_potential": {"cubic_cell_side_angstrom": 13.857, "positions_angstrom": {"Ge": [[12.736, 4.216, 12.882], [6.247, 0.21, 13.219], [12.632, 10.42, 2.954], [7.062, 3.867, 10.516], [5.78, 6.244, 10.383], [12.981, 2.781, 4.184], [7.584, 7.546, 4.17], [3.336, 12.08, 8.876], [4.624, 10.893, 5.151], [13.334, 6.187, 1.391], [12.168, 7.886, 10.035], [2.24, 8.615, 8.41], [9.36, 2.771, 10.53], [11.751, 11.1, 12.981], [10.261, 7.554, 11.731], [8.23, 5.144, 4.056], [7.077, 7.959, 6.583], [10.484, 13.263, 12.547], [4.286, 13.852, 7.378], [11.071, 8.115, 7.841], [9.553, 0.296, 10.342], [8.62, 4.021, 1.827], [10.418, 9.152, 13.595], [8.065, 3.674, 7.423], [1.176, 0.069, 5.861], [6.412, 2.63, 12.611], [3.14, 2.873, 10.243], [2.748, 8.852, 1.795], [5.404, 6.333, 7.382], [1.807, 5.844, 11.31], [8.987, 11.205, 8.639], [5.262, 10.721, 9.612], [0.535, 6.951, 9.36], [5.797, 6.43, 13.077], [6.548, 4.368, 0.521], [8.591, 13.804, 0.348], [3.123, 4.262, 1.639], [10.96, 8.741, 2.087], [8.321, 11.312, 3.96], [1.212, 7.213, 2.872], [5.493, 8.171, 2.907], [10.3, 4.361, 13.799], [5.822, 11.848, 11.93], [6.242, 8.552, 0.539], [12.427, 11.794, 8.282], [6.063, 10.173, 7.214], [6.472, 0.848, 8.27], [8.196, 10.01, 0.054]], "S": [[10.441, 13.18, 8.471], [11.285, 6.536, 2.371], [8.103, 1.398, 6.888], [4.11, 3.062, 12.429], [10.728, 10.239, 7.185], [9.069, 5.785, 12.48], [6.029, 10.423, 3.396], [5.256, 4.116, 2.317], [3.522, 5.205, 9.859], [9.326, 2.472, 12.819], [9.358, 9.05, 3.803], [8.02, 11.219, 12.043], [13.56, 3.957, 1.245], [8.696, 11.72, 1.534], [7.36, 13.597, 10.063], [7.575, 11.808, 6.843], [1.766, 10.811, 7.842], [5.626, 2.815, 9.058], [0.962, 3.723, 11.515], [13.099, 6.571, 13.036], [0.848, 9.27, 0.399]], "Sb": [[2.589, 1.97, 0.255], [12.054, 0.679, 2.619], [13.794, 2.684, 8.8], [0.256, 8.952, 4.696], [0.028, 11.523, 0.841], [8.855, 6.756, 8.152], [12.031, 6.873, 5.716], [13.65, 0.089, 10.164]], "Te": [[12.952, 10.354, 10.665], [0.132, 5.517, 7.148], [2.437, 13.383, 10.985], [11.348, 4.14, 9.614], [3.187, 6.398, 13.828], [12.656, 1.303, 6.536], [2.155, 5.037, 3.942], [8.092, 8.358, 10.322], [4.545, 0.24, 1.325], [1.062, 1.015, 3.283], [3.344, 7.649, 6.248], [2.276, 10.897, 3.794], [4.834, 13.499, 4.904], [2.713, 2.04, 7.025], [6.114, 4.385, 5.568], [12.689, 0.913, 12.693], [4.522, 10.363, 13.701], [11.534, 12.345, 4.38], [10.161, 4.356, 5.623], [3.815, 8.733, 10.487], [8.757, 1.468, 2.56]]}}, "structure_relaxed_by_dft": {"cubic_cell_side_angstrom": 13.79, "positions_angstrom": {"Ge": [[12.561, 3.937, 12.811], [6.22, 0.25, 13.264], [12.589, 10.478, 3.014], [7.083, 3.917, 10.51], [5.819, 6.309, 10.328], [13.128, 2.899, 4.115], [7.534, 7.466, 4.022], [3.359, 11.965, 8.86], [4.623, 10.775, 5.157], [13.074, 6.183, 1.487], [11.975, 7.959, 9.995], [2.27, 8.602, 8.434], [9.329, 2.725, 10.47], [11.715, 11.168, 12.941], [10.916, 7.302, 12.222], [8.245, 5.107, 3.982], [6.863, 7.645, 6.403], [10.38, 13.276, 12.589], [4.275, 0.023, 7.348], [10.923, 8.076, 7.744], [9.527, 0.26, 10.289], [8.505, 3.957, 1.826], [10.421, 9.22, 13.624], [8.071, 3.632, 7.325], [1.175, 0.083, 5.776], [6.407, 2.617, 12.562], [3.121, 2.768, 10.06], [2.7, 8.795, 1.565], [5.179, 5.942, 7.142], [1.761, 5.686, 10.996], [9.243, 10.816, 8.483], [5.382, 10.594, 9.582], [0.405, 7.08, 9.345], [5.811, 6.442, 12.9], [6.463, 4.379, 0.486], [8.494, 13.617, 0.476], [2.938, 4.36, 1.484], [10.877, 8.814, 2.219], [8.177, 11.278, 4.135], [1.099, 7.27, 2.813], [5.441, 8.088, 2.815], [10.223, 4.28, 0.051], [5.717, 12.002, 11.839], [6.199, 8.538, 0.45], [12.561, 12.007, 8.41], [5.909, 9.815, 7.167], [6.451, 0.892, 8.289], [8.136, 9.968, 13.721]], "S": [[10.366, 13.004, 8.44], [10.966, 6.52, 2.258], [8.185, 1.308, 6.963], [4.11, 3.128, 12.263], [11.119, 10.225, 7.045], [9.211, 5.875, 12.487], [5.987, 10.358, 3.36], [5.052, 4.503, 2.218], [3.243, 5.072, 9.454], [9.232, 2.451, 12.764], [9.299, 9.008, 3.951], [7.942, 11.228, 11.905], [13.47, 3.975, 1.297], [8.736, 11.554, 1.512], [7.298, 13.551, 10.058], [7.665, 11.294, 6.773], [1.737, 10.736, 7.78], [5.68, 2.931, 8.95], [1.044, 3.646, 11.589], [12.947, 6.481, 12.968], [0.78, 9.283, 0.243]], "Sb": [[2.573, 2.008, 0.123], [11.885, 0.842, 2.661], [13.743, 2.696, 8.842], [0.304, 8.996, 4.716], [0.078, 11.524, 0.858], [8.685, 6.742, 8.099], [12.007, 6.689, 5.723], [13.453, 0.211, 10.332]], "Te": [[12.968, 10.338, 10.684], [0.272, 5.527, 7.18], [2.311, 13.182, 10.984], [11.331, 4.116, 9.556], [3.052, 6.45, 13.514], [12.615, 1.35, 6.533], [2.027, 5.061, 3.872], [7.726, 8.256, 10.244], [4.527, 0.498, 1.452], [1.077, 0.973, 3.153], [3.24, 7.661, 6.181], [2.293, 10.857, 3.784], [5.016, 13.359, 4.916], [2.779, 2.088, 6.762], [6.177, 4.061, 5.342], [12.66, 0.878, 13.057], [4.531, 10.508, 13.735], [11.467, 12.429, 4.414], [10.227, 4.257, 5.509], [3.706, 8.783, 10.553], [8.691, 1.406, 2.649]]}}, "run_times": ["melt and quench on a learned NEP in LAMMPS, and an anneal on PET-MAD-S 1.6, 6 runs (98 to 102 atoms): 1,014 to 1,264 s each on 4 vCPUs (AMD EPYC).", "r²SCAN+rVV10 relaxation in VASP, 6 runs (98 to 102 atoms): 616 to 1,089 s each on 16 vCPUs (AMD EPYC, Intel Xeon).", "r²SCAN response to a field in VASP, with no result, 2 runs: 108 to 9,243 s each on 16 vCPUs (AMD EPYC).", "r²SCAN+rVV10 elastic constants in VASP, 6 runs (98 to 102 atoms): 888 to 1,740 s each on 16 vCPUs (AMD EPYC, Intel Xeon).", "HSE06 levels in VASP, 4 runs (98 to 102 atoms): 202 to 284 s each on 16 vCPUs (AMD EPYC, Intel Xeon).", "r²SCAN optical spectrum in VASP, 4 runs (98 to 102 atoms): 436 to 975 s each on 16 vCPUs (AMD EPYC, Intel Xeon).", "r²SCAN response to a field in VASP, 2 runs (102 atoms): 1,873 to 2,189 s each on 16 vCPUs (AMD EPYC, Intel Xeon).", "r²SCAN+rVV10 force constants in VASP, 2 runs (102 atoms): 526 to 596 s each on 16 vCPUs (AMD EPYC, Intel Xeon)."]}